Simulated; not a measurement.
{"property": "capture of carriers at a defect's level", "host": "crystalline InGaZnO₄, with Ga and Zn ordered in rows", "formula": "InGaZnO4", "space_group": "P2/m", "defect": "a vacancy of Zn", "symbol": "v_Zn", "level": "(+1/0)", "series": ["Capture at the levels of v_Zn in crystalline InGaZnO₄, with Ga and Zn ordered in rows", "Capture at the (+1/0) level of v_Zn in crystalline InGaZnO₄, with Ga and Zn ordered in rows, alone and with a neighbouring defect", "Capture at the (+1/0) level of defects on a site of Zn in crystalline InGaZnO₄, with Ga and Zn ordered in rows", "Capture at the (+1/0) level of a vacancy on a cation's site, in several hosts"], "method": "Every value is calculated by DFT, and not measured, in our plane-wave PAW DFT code. Each is under its method's name: the screened hybrid HSE06; DD-r²SCAN, which is r²SCAN with a share of 1/ε∞ = 0.247 of unscreened exact exchange; the middle-range hybrid HISS; or plain r²SCAN, whose gap is too narrow. The cell has 168 sites, on r²SCAN's lattice, with one mean-value k-point and smooth cutoffs centred on 510 eV (HSE06 and HISS) and 540 eV (DD-r²SCAN and r²SCAN). Each charge's start came from a search of many sites, shapes and spins in r²SCAN and HSE06, on an earlier build. HSE06 relaxed those starts. To find two states that a downhill path joins, one charge's structure is then given the other charge and relaxed. Each method relaxed both states at those spins, and followed each along the line through the minima, with closed shells kept unpolarised. Lower electronic states were searched for at both minima's structures, and not at the other points. The points take a looser SCF tolerance than the default, which moved a test's energy by under 0.2 meV. Where the carrier leaves its orbital on the defect, the difference of the two curves is extended as a straight line. Levels have Kumagai and Oba's correction (Phys. Rev. B 89, 195205), and count from that method's own band edges. The ions beyond the cell are added, as a second vibration that a point charge displaces, to the relaxation energies, Huang–Rhys factors, light, barriers and cross-sections. Cross-sections follow Alkauskas, Yan and Van de Walle (Phys. Rev. B 90, 075202), on each method's anharmonic curves. All take HSE06's electron–phonon coupling with the bands within 26 meV of the edge, uncorrected for the cell's charge, and a point charge's Sommerfeld factor at HSE06's harmonic mean mass. That analysis is by our own code. There is no spin–orbit coupling, dispersion term, vibrational entropy or narrowing of the gap by vibrations.", "lab_check": {"result": "This kind missed most of the marks that were set before it was compared with measurements. Only its levels passed. The figures are HSE06's, mostly for Si, Ge and GaN, and no gate oxide or silicon nitride was checked.", "levels": "Passed in HSE06 and DD-r²SCAN, and missed in the other two. 55 of 57 were found, and missed by 0.13 eV on average (10% of the gap), and by up to 0.67. DD-r²SCAN's missed by 0.13, HISS's by 0.18 and r²SCAN's by 0.28. Differences within a host missed by 0.14 eV, which is 90% of their mean size, though those over 0.2 eV had the right sign in 93% of pairs. The only three in oxides (Ga₂O₃ and ZnO) were all about 0.4 eV too shallow (34 to 71% of their depth). HSE06's gaps of GaN and AlN are 8% too narrow, and the other hybrids' 5 to 16% too wide. Oxides' gaps may be further off.", "relaxation_energies": "Missed. 20 were too large by 0.17 eV on average (53% of the measured mean), as an offset and not a factor, and the other hybrids' were larger still. In GaN about 0.07 eV of that comes from how the measured ones are defined. Changes within a host were good to 28%, and those over 0.1 eV had the right sign in 96% of pairs. Ten phonon energies were 37% too low, largely as they leave out the ions beyond the cell.", "light": "Missed. All 16 energies were too low, by 0.45 eV on average (17%; DD-r²SCAN's missed by 12% and HISS's by 11%) and by up to 1.3 in ZnO, though changes over 0.2 eV within a host all had the right sign. Ten widths in GaN were within 11% on average, but their order was unreliable.", "cross_sections": "Missed badly. 30 of 44 got a value. The 16 that release under three times their relaxation energy were off by a median factor of 10, and by up to 10⁵. The other 14 were off by a median factor of about 6,000, and by up to 10¹⁰ or more, nearly all too low, as were all 7 at attractive centres.", "barriers": "Missed. The cross-sections' own had a value for only 11, which missed by 0.02 eV on average, or as much as their size. Of the 16 classical barriers on the curves, 8 were under 0.1 eV, and the rest were 0.12 to 2.3 eV. So a high barrier or a small cross-section here doesn't show that the real capture is slow."}, "known_error": "A random sample, of 69 levels of 25 defects, was repeated in HSE06 in a cell about twice as large, at one k-point. In gaps over 2 eV the levels moved by 0.3% of the gap on average, the relaxation energies by 1.5% of their mean and the barriers by 5% of theirs. In narrower gaps those were 1.3%, 7% and 27%, the last mostly in a few cases. Cross-sections typically moved under twofold, but at worst by over 10⁵ (in Ge). By the later, fuller set of those repeats, about one in nine distances between the minima, and one in seven Huang–Rhys factors, moved by 10% or more. Searching 26 crossings in all coordinates changed their barriers by about 20% of their mean, and lowered 5 by over 0.1 eV. In a small cell, VASP's HSE06 repeated 172 sums of the two relaxation energies to 0.3% of their mean in the wider gaps, and to 0.5% in the narrower. In one more it ended in another electronic state, and was 55% higher. A barrier that rests on an extended curve is rough. Searching 61 defects again, with three times the random moves, found a lower state at 7 of their 183 stable charges (4%).", "definitions": "Q is the mass-weighted distance along the straight line from the higher charge's minimum (x = 0) to the lower's (x = 1). A charge's relaxation energy is its energy at the other's structure above its own minimum. Its phonon energy is from the cell's curvature along Q about that minimum, and its Huang–Rhys factor counts the phonons in its relaxation. A barrier on the curves is the least classical energy at which the two states meet, with the carrier at its band's edge. Tunnelling or a crossing off the line can make a real activation energy far lower, and a repulsive centre's field adds to it. Marcus's is (released − λ)²/4λ, for the mean relaxation energy λ, where the two are within twofold. A capture is inverted if it releases more than the final charge's relaxation energy. Light's energies are vertical ones, between the level and that band's edge. They're given where they lie in the gap and both charges keep the carrier on the defect, and don't show that it glows. A width is at half height, for a Gaussian. It takes one vibration along the line for all those in the cell, and so is narrower than they would give wherever soft and stiff ones both take part. A cross-section is for direct capture by many phonons alone, into one final structure, and is the coefficient over √(3kT/m), with the density-of-states mass. It leaves out capture through excited or hydrogen-like states, other vibrations, Auger capture and light, so a real one can be far larger. The carrier is taken to be in its band, though many oxides trap holes by themselves. A host's atom between the sites, with an empty site beside it, has sometimes just swung aside by about 1 Å, with its bonds whole. A small v is a vacancy.", "notes_with_values_in_HSE06_unless_they_name_another_method": ["Some of these results are doubtful; see the notes after them."], "band_gap_eV": {"HSE06": 3.02, "DD-r²SCAN": 4.08, "HISS": 4.04, "r²SCAN": 1.79}, "level_above_valence_band_eV": {"HSE06": 1.29, "DD-r²SCAN": 1.86, "HISS": 1.83, "r²SCAN": 0.32}, "distance_between_the_minima_u½Å": {"HSE06": 3.22, "DD-r²SCAN": 3.3, "HISS": 3.23, "r²SCAN": 3.43}, "longest_move_of_an_atom_Å": {"HSE06": 0.27, "DD-r²SCAN": 0.29, "HISS": 0.26, "r²SCAN": 0.31}, "part_of_each_relaxation_energy_from_ions_beyond_the_cell_eV": 0.26, "states": [{"charge": 1, "net_spin_μB": 1, "structure_in_HSE06": "One O lies between the sites, with 1 O at 1.30 Å and 1 In at 2.37 Å. A 5-fold site of Zn is empty, 1.34 Å from the O. A 4-fold site of O is empty, 1.32 Å from the O. The two empty sites are 1.98 Å apart.", "relaxation_is_a_rough_one_from_an_extended_curve_in": "r²SCAN", "relaxation_energy_eV": {"HSE06": 1.26, "DD-r²SCAN": 1.43, "HISS": 1.56, "r²SCAN": 0.7}, "phonon_energy_meV": {"HSE06": 31, "DD-r²SCAN": 32, "HISS": 33, "r²SCAN": 23}, "Huang_Rhys_factor": {"HSE06": 36.0, "DD-r²SCAN": 41.0, "HISS": 43.0, "r²SCAN": 23.0}}, {"charge": 0, "net_spin_μB": 0, "structure_in_HSE06": "One O lies between the sites, with 1 O at 1.46 Å and 1 In at 2.10 Å. A 5-fold site of Zn is empty, 1.50 Å from the O. A 4-fold site of O is empty, 1.12 Å from the O. The two empty sites are 1.98 Å apart.", "relaxation_energy_eV": {"HSE06": 1.57, "DD-r²SCAN": 1.66, "HISS": 1.73, "r²SCAN": 1.28}, "phonon_energy_meV": {"HSE06": 34, "DD-r²SCAN": 34, "HISS": 36, "r²SCAN": 27}, "Huang_Rhys_factor": {"HSE06": 42.0, "DD-r²SCAN": 45.0, "HISS": 44.0, "r²SCAN": 41.0}}], "electron_capture": {"reaction": "v_Zn(+1) + e⁻ → v_Zn(0)", "centre": "attractive", "energy_released_eV": {"HSE06": 1.73, "DD-r²SCAN": 2.22, "HISS": 2.22, "r²SCAN": 1.47}, "barrier_rests_on_an_extended_curve_in": "r²SCAN", "barrier_on_the_curves_eV": {"HSE06": 0.0, "DD-r²SCAN": 0.05, "HISS": 0.04, "r²SCAN": 0.01}, "Marcus's_barrier_eV": {"HSE06": 0.02, "DD-r²SCAN": 0.07, "HISS": 0.05, "r²SCAN": 0.06}, "emitted_light_eV": {"HSE06": 0.16, "DD-r²SCAN": 0.56, "HISS": 0.49, "r²SCAN": 0.19}, "absorbed_light_that_frees_the_carrier_eV": {"HSE06": 2.99, "DD-r²SCAN": 3.65, "HISS": 3.78}, "doubts_on_the_cross_section": "The coupling was taken at a minimum beyond the stretch over which the curves follow one orbital, so it may be another orbital's. An attractive centre often captures much faster through its hydrogen-like states.", "direct_multiphonon_cross_section_at_300_K_cm²": {"HSE06": 3.1e-15, "DD-r²SCAN": 9.6e-16, "HISS": 1.3e-15, "r²SCAN": 3.3e-15}, "its_range_among_the_hybrids_in_decades": 0.5, "in_HSE06": {"coupling_eV_per_u½Å": 0.0067, "coupling_taken_at": "v_Zn(0)", "Sommerfeld_factor_at_300_K": 6.9, "coefficient_at_300_K_cm³_per_s": 7.3e-08, "cross_section_cm²": {"150 K": 6.8e-15, "450 K": 1.9e-15}, "its_activation_energy_near_300_K_eV": -0.03}}, "hole_capture": {"reaction": "v_Zn(0) + h⁺ → v_Zn(+1)", "centre": "neutral", "energy_released_eV": {"HSE06": 1.29, "DD-r²SCAN": 1.86, "HISS": 1.83, "r²SCAN": 0.32}, "barrier_rests_on_an_extended_curve_in": "HSE06, DD-r²SCAN, HISS and r²SCAN", "barrier_on_the_curves_eV": {"HSE06": 0.0, "DD-r²SCAN": 0.05, "HISS": 0.01, "r²SCAN": 0.07}, "Marcus's_barrier_eV": {"HSE06": 0.0, "DD-r²SCAN": 0.02, "HISS": 0.0, "r²SCAN": 0.11}, "emitted_light_eV": {"DD-r²SCAN": 0.43, "HISS": 0.26}, "absorbed_light_that_frees_the_carrier_eV": {"HSE06": 2.86, "DD-r²SCAN": 3.52, "HISS": 3.55, "r²SCAN": 1.6}, "direct_multiphonon_cross_section_at_300_K_cm²": {"HSE06": 1.6e-14, "DD-r²SCAN": 4.8e-15, "HISS": 1.1e-14, "r²SCAN": 2e-15}, "its_range_among_the_hybrids_in_decades": 0.5, "in_HSE06": {"coupling_eV_per_u½Å": 0.021, "coupling_taken_at": "v_Zn(+1)", "Sommerfeld_factor_at_300_K": 1.0, "coefficient_at_300_K_cm³_per_s": 1.3e-07, "cross_section_cm²": {"150 K": 2.6e-14, "450 K": 1.1e-14}, "its_activation_energy_near_300_K_eV": -0.02}}, "agreement_between_methods": {"the_level_lies": {"in the gap's lower half": "HSE06, DD-r²SCAN, HISS and r²SCAN"}, "the_lower_barrier_on_the_curves_is": {"neither, within 0.05 eV or both too high": "HSE06, DD-r²SCAN and HISS", "the electron's": "r²SCAN"}, "the_electron's_capture_is": {"inverted": "HSE06, DD-r²SCAN, HISS and r²SCAN"}, "the_hole's_capture_is": {"inverted": "HSE06, DD-r²SCAN and HISS", "not inverted": "r²SCAN"}, "range_of_λ_among_the_hybrids_as_percent_of_its_mean": 15}, "atoms_in_HSE06": {"orbital_that_takes_the_carrier": "By Löwdin's projections at x = 0.5 and one k-point, which can make like atoms differ, it has 50% on O1 (mostly p) and 31% on O2 (mostly p), and 1% on the half of the atoms that is furthest from the defect.", "bonds_and_near_distances_that_change_most_Å_from_+1_to_0": ["In2–O1 2.370 → 2.099", "O1–O5 3.520 → 3.790", "O1–O4 2.947 → 3.117", "O1–O2 1.304 → 1.461", "Zn1–O2 2.192 → 2.044", "O10–Ga3 2.395 → 2.268", "O5–O2 2.959 → 3.073", "Ga1–O2 2.030 → 1.928", "Ga2–O11 2.296 → 2.236"], "shortest_distances_between_a_vacancy's_neighbours_Å": ["O–O 1.30 → 1.46 (3.07 in the perfect crystal)", "O–O 2.83 → 2.85 (2.72 in the perfect crystal)", "O–O 2.94 → 3.05 (3.07 in the perfect crystal)", "O–O 2.96 → 3.07 (2.72 in the perfect crystal)", "O–O 2.95 → 3.12 (2.97 in the perfect crystal)", "O–O 3.07 → 3.09 (2.92 in the perfect crystal)"], "columns": "atom | place at x = 0, in Å from the defect's middle | move to x = 1, in Å | moments at x = 0 and 1, in μB | Bader charges likewise", "nearest_atoms": ["O1 | 0.51 -0.30 -0.01 | 0.00 0.12 -0.25 | 0.55 0.00 | -0.30 -0.66", "O2 | 1.31 -0.65 0.96 | 0.00 0.01 -0.08 | 0.34 0.00 | -0.49 -0.74", "O3 | -0.16 2.18 1.42 | -0.02 0.06 0.04 | 0.01 0.00 | -1.31 -1.31", "O4 | -2.06 -0.90 1.31 | -0.02 -0.01 0.01 | 0.00 0.00 | -1.32 -1.32", "In1 | -2.03 -0.89 -2.08 | 0.05 0.00 0.06 | 0.00 0.00 | 1.94 1.95", "In2 | 1.54 -0.86 -2.07 | -0.02 0.00 0.10 | 0.02 0.00 | 1.97 1.96", "In3 | -0.24 2.23 -2.07 | 0.03 -0.06 0.09 | 0.00 0.00 | 1.94 1.95", "O5 | -0.12 0.18 3.42 | -0.03 0.02 0.04 | 0.01 0.00 | -1.32 -1.32", "O6 | 1.33 1.08 -2.85 | 0.02 0.01 -0.03 | 0.00 0.00 | -1.29 -1.29", "O7 | -0.26 -1.67 -2.97 | 0.00 -0.02 -0.04 | 0.00 0.00 | -1.31 -1.32", "O8 | -1.81 1.05 -2.99 | 0.02 -0.01 0.01 | 0.00 0.00 | -1.31 -1.31", "O9 | 1.43 -2.72 -0.97 | 0.01 -0.10 -0.04 | 0.02 0.00 | -1.29 -1.31", "Zn1 | 1.37 -2.83 1.02 | -0.01 0.15 -0.05 | 0.02 0.00 | 1.37 1.37", "Ga1 | 3.13 0.25 1.02 | -0.10 -0.04 -0.03 | 0.01 0.00 | 1.99 1.99", "O10 | 1.35 -0.83 -5.20 | -0.01 0.01 -0.09 | 0.00 0.00 | -1.34 -1.34", "O11 | -0.29 2.04 -5.26 | 0.00 -0.01 -0.04 | 0.00 0.00 | -1.34 -1.34", "Ga2 | -0.28 2.02 -7.55 | -0.01 0.01 0.02 | 0.00 0.00 | 1.98 1.98", "Ga3 | 1.36 -0.81 -7.59 | 0.00 0.00 0.04 | 0.00 0.00 | 1.98 1.98"]}, "curves_in_HSE06": {"columns": "x | Q in u½Å | the cell's energy in eV above its own minimum, of v_Zn(+1) | of v_Zn(0). Brackets mark a point that the curve leaves out, as one charge's electrons are changing their state there or before it, and a dash one that wasn't obtained.", "points": ["-1.40 | -4.50 | 2.605 | –", "-1.04 | -3.34 | 1.407 | (4.546)", "-0.69 | -2.22 | 0.608 | (3.398)", "-0.34 | -1.11 | 0.148 | 2.295", "0.00 | 0.00 | 0.000 | 1.307", "0.25 | 0.80 | 0.075 | 0.747", "0.50 | 1.61 | 0.291 | 0.338", "0.75 | 2.41 | 0.625 | 0.086", "1.00 | 3.22 | (1.000) | 0.000", "1.32 | 4.24 | (1.390) | 0.148", "1.64 | 5.28 | – | 0.610", "1.97 | 6.32 | – | 1.409", "2.30 | 7.39 | – | 2.605"]}, "host_crystal": {"primitive_cell_Å": ["6.6346 0.0248 0.0275", "-1.6479 2.8543 0.0000", "1.6985 0.9806 8.6074"], "supercell_matrix": [[-2, -3, 1], [0, 3, -1], [-1, -3, -1]], "nearest_image_Å": 13.2, "means_over_directions_in_r²SCAN": {"optical_permittivity": 4.05, "static_permittivity": 11.9, "mean_longitudinal_optical_phonon_meV": 70}, "masses_of_one_band_and_valley_in_HSE06": {"electron": {"density_of_states": 0.25, "harmonic_mean": 0.25}, "hole": {"density_of_states": 2.1, "harmonic_mean": 1.7}}}, "notes_on_the_results": {"notes_with_values_in_HSE06_unless_they_name_another_method": ["v_Zn(0) is never the lowest charge (a negative U), by at least 0.07 eV: +1 and -2 are equal at 1.22 eV from the valence band's edge.", "In HSE06 the carrier changes its orbital on the defect between the minima. The curves keep to one orbital, so barriers beyond that change are less sure."]}, "run_times": ["HSE06 relaxation and search for lower electronic states in our DFT code, 3 runs (167 atoms): 22 to 35 s each on one H200.", "HSE06 in our DFT code: both charges' relaxations, the points of both curves, and the searches for lower electronic states (167 atoms): 201 s on one H200.", "HSE06 relaxation of the perfect supercell, and band edges in the primitive cell, in our DFT code (168 atoms): 20 s on one H200.", "HSE06 electron–phonon couplings with the band edges in our DFT code (167 atoms): 162 s on one H200.", "DD-r²SCAN in our DFT code: both charges' relaxations, the points of both curves, and the searches for lower electronic states (167 atoms): 304 s on one H200.", "DD-r²SCAN relaxation of the perfect supercell, and band edges in the primitive cell, in our DFT code (168 atoms): 27 s on one H200.", "HISS in our DFT code: both charges' relaxations, the points of both curves, and the searches for lower electronic states (167 atoms): 312 s on one H200.", "HISS relaxation of the perfect supercell, and band edges in the primitive cell, in our DFT code (168 atoms): 41 s on one H200.", "r²SCAN in our DFT code: both charges' relaxations, the points of both curves, and the searches for lower electronic states (167 atoms): 636 s on 32 vCPUs (AMD EPYC).", "r²SCAN relaxation of the perfect supercell, and band edges in the primitive cell, in our DFT code (168 atoms): 18 s on 32 vCPUs (AMD EPYC)."]}